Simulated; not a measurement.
{"step": "Al(acac)Cl* → Al(acac)* + Cl*", "abbreviations": {"acac": "acetylacetonate, C5H7O2"}, "face": "IrAl(110)", "about": "Part of a network of reactions for the thermal atomic layer deposition of IrAl on itself. The slab was cut from the crystal at rev-vdW-DF2's lattice (a = 3.006 Å), and is 6.5 Å thick, with its lowest 50% of atoms held and Al and Ir outermost. In rev-vdW-DF2 it had the lowest surface energy, by only 1 to 3%, of 8 endings of 5 low-index faces that aren't polar, each in its smallest cell, at chemical potentials midway between those of the film's equilibria with its two neighbouring solids. In rev-vdW-DF2's tests of this slab with Cl, CO and an adatom, a finer k-mesh than the energies' moved an energy of adsorption by up to 0.04 eV (2.2%), a wider cell (where the site was the same) by 0.02 eV (1.0%), and more held layers by 0.08 eV (4.1%), where the percentages are of those energies' mean size.", "method": "Plane-wave PAW DFT in our DFT code. rev-vdW-DF2 made the structures and vibrations, from starts that learned potentials proposed, and r²SCAN+rVV10, optB88-vdW and RPBE are single points on those structures. optB88-vdW is close kin to rev-vdW-DF2, so their agreement shows little, and RPBE has no dispersion, so it binds large fragments too weakly. A star marks what is adsorbed. Each fragment is alone in its cell on a clean face, where a film that grows is crowded and rough. Energies are electronic, with no zero-point energy unless they say so. The slab is Al32Ir32, with its lowest 32 atoms held, in a cell of 1.02 nm² by 27.5 Å, with a dipole correction. Its k-mesh is 2×2 shifted for structures and 3×3 for energies, which are extrapolated from a Gaussian smearing of 0.2 eV. Each energy had a search for lower electronic states. rev-vdW-DF2's also tested for a magnet, and the other methods have spin only where it found one. Wavenumbers are with the slab held still, so by the reduced mass the stretch of a bond to one of its atoms is too low, by up to about half where that atom is much the lighter. Reactants and products are each at their lowest found, and apart, from runs that aren't among those timed here. Atoms count as bonded within 1.22 times the sum of their covalent radii plus 0.1 Å, and hollows of different stacking aren't told apart.", "search": "The learned potential PET-MAD began 18 scans and 40 guesses with the bonds half made, and refined the lowest, which it also tried at 24 other places. Another learned potential climbed from 32 copies of the lowest tops. DFT tried 4 of the lowest paths, and a lower one may exist. Moves between sites and conformers are taken to be faster than the step. One calculator jumped between all these structures, which is the likely cause of any warning on its trajectory's energy.", "known_errors": ["Against 15 barriers of small molecules on Ru, Rh, Ir and NiAl, derived from measurements (three are those of functionals that match molecular beams, one of them RPBE), the mean absolute error was 0.41 eV (46% of the mean size) in rev-vdW-DF2, 0.50 (55%) in r²SCAN+rVV10, 0.35 (39%) in optB88-vdW and 0.16 (18%) in RPBE. On average rev-vdW-DF2 put the 7 from the gas 0.56 eV (77%) too low, the 5 splittings on the surface 0.29 eV (31%) too low and the 3 recombinations 0.28 eV (22%) too high. In rev-vdW-DF2, 29 differences between them of over 0.2 eV (0.87 on average) were 58% off, and 86% had the right sign. So rev-vdW-DF2 missed our pass mark (0.2 eV and 25%, with differences under 50% off and 85% right in sign). RPBE met it. Trends between faces are barely tested. No measured case had a halogen, a precursor or a large ligand, or was on Mo or a silicide.", "In all 26 whole reactions that were checked against tabulated enthalpies (of metal halides, carbonyls and RuO₄), all four methods put the way from the gaseous precursor to the film too far uphill, by a mean 1.6 to 1.9 eV a molecule (47% to 57% of the mean size). Their spread doesn't show this error, and how it's shared among the steps is unknown.", "A random 162 steps were searched again on PET-MAD alone, about three times as hard and from another seed. In rev-vdW-DF2 its top was over 0.1 eV lower (about 14% of a typical barrier) in 24, and that much higher in 11. Only 10 of the lower ones were converged saddles that lead to the products, and those were at most 0.5 eV lower.", "As a test of the program alone, VASP made r²SCAN+rVV10 single points on the same structures for 1099 steps of smaller fragments without spin. Its barriers differed from our DFT code's by a mean 0.004 eV (0.6% of their mean size), and by at most 0.03."], "outcome": "The top is a saddle that was converged on DFT's forces, with a negative curvature along its mode. DFT relaxations from its two sides gave the structures before and after it. Those could stop at 0.05 eV/Å, so either may be a shelf and no true minimum.", "top_above_the_reactants_eV": {"rev-vdW-DF2": 0.86, "r²SCAN+rVV10": 0.87, "optB88-vdW": 0.83, "RPBE": -0.03, "range": "0.90 eV, 139% of their mean size (0.04 eV without RPBE)"}, "reaction_energy_eV": {"rev-vdW-DF2": 0.53, "r²SCAN+rVV10": 0.57, "optB88-vdW": 0.51, "RPBE": -0.4, "range": "0.97 eV, 193% of their mean size (0.06 eV without RPBE)", "signs": "differ, but only by RPBE's"}, "rates": {"about": "By transition-state theory, at kT/h over the highest in free energy of the top and the two sides, with no tunnelling, diffusion or count of equivalent paths. Where two fragments meet, a constant is per site, and is to be multiplied by both coverages. The adsorbate's atoms vibrate harmonically on a rigid slab, with imaginary modes and those under 50 cm⁻¹ raised to that, which understates the entropy of what is loosely bound.", "°C": [200, 300, 400], "forward": {"rev-vdW-DF2_zero_point_change_to_the_top_eV": 0.0, "rev-vdW-DF2_prefactor_over_the_top_at_300_°C_per_s": "1.0e+15", "log10_rate_constant_per_s": {"rev-vdW-DF2": [5.7, 7.4, 8.6], "r²SCAN+rVV10": [5.6, 7.3, 8.5], "optB88-vdW": [6.0, 7.6, 8.8], "RPBE": [13.0, 13.1, 13.1], "range": [7.4, 5.8, 4.6], "range_without_RPBE": [0.4, 0.3, 0.3]}}, "backward": {"rev-vdW-DF2_zero_point_change_to_the_top_eV": 0.0, "rev-vdW-DF2_prefactor_over_the_top_at_300_°C_per_s": "1.6e+12", "log10_rate_constant_per_s": {"rev-vdW-DF2": [8.7, 9.3, 9.7], "r²SCAN+rVV10": [9.0, 9.6, 10.0], "optB88-vdW": [8.8, 9.4, 9.8], "RPBE": [6.1, 6.8, 7.3], "range": [2.9, 2.8, 2.7], "range_without_RPBE": [0.3, 0.3, 0.3]}}}, "in_rev-vdW-DF2": {"apart": {"Al(acac)Cl*": "Al to 2 Al and 1 Ir; C to 1 Ir (×3); O to 1 Al (×2)", "Al(acac)*": "Al to 2 Al and 2 Ir", "Cl*": "Cl to 2 Al and 1 Ir"}, "along_the_path": {"before": {"eV_against_the_top_on_the_structures_mesh": -0.56, "parting_Al1–Cl16_Å": 2.24, "bonded": "Al to 1 Ir; Cl to 1 Ir"}, "top": {"eV_against_the_top_on_the_structures_mesh": 0.0, "parting_Al1–Cl16_Å": 3.18, "bonded": "Al to 2 Al and 2 Ir; Cl to 1 Al and 1 Ir"}, "after": {"eV_against_the_top_on_the_structures_mesh": -0.45, "parting_Al1–Cl16_Å": 5.14, "bonded": "Al to 2 Al and 2 Ir; Cl to 1 Al and 1 Ir"}}, "at_the_top": {"bonds_to_the_slab_Å": {"Al1–Ir(s)": [2.37, 2.69], "Al1–Al(s)": [2.95, 2.97], "Cl16–Al(s)": [2.42], "Cl16–Ir(s)": [2.6]}, "own_bonds_Å": {"C2–C6": 1.49, "Al1–O7": 1.82, "C6–O7": 1.29, "C6–C8": 1.4, "C8–C10": 1.4, "C10–C11": 1.49, "Al1–O15": 1.82, "C10–O15": 1.3}, "bader_charge_e": 0.63, "bader_charges_e": {"Al1": 2.18, "C2": 0.02, "C6": 0.74, "O7": -1.31, "C8": -0.03, "C10": 0.73, "C11": 0.02, "O15": -1.31, "Cl16": -0.65}, "work_function_eV": {"clean": 5.22, "with_it": 3.37}, "d_band_centre_of_the_bonded_atoms_when_clean_eV": -1.69, "largest_move_of_a_slab_atom_Å": 0.18, "wavenumbers_cm-1": "20i 28 37 59 96 103 108 114 124 133 151 167 188 226 267 362 401 416 535 546 611 643 695 781 939 940 1002 1009 1015 1022 1172 1287 1340 1346 1363 1412 1416 1428 1431 1526 1528 2943 2949 3003 3006 3056 3058 3123", "structure_Å": "Al1 0.00 0.00 1.87; C2 2.67 -0.94 4.85; H3 2.81 -0.64 5.90; H4 2.59 -2.03 4.77; H5 3.55 -0.64 4.26; C6 1.47 -0.31 4.23; O7 1.16 -0.76 3.05; C8 0.75 0.72 4.86; H9 1.08 1.04 5.85; C10 -0.36 1.35 4.29; C11 -1.09 2.44 4.99; H12 -2.17 2.20 5.02; H13 -1.00 3.37 4.40; H14 -0.72 2.62 6.01; O15 -0.81 1.05 3.11; Cl16 2.48 1.99 1.99; Al(s) -1.63 1.51 -0.08; Al(s) 1.95 -1.05 -0.12; Ir(s) -0.70 -1.00 -0.16; Ir(s) 0.99 1.54 -0.10; Al(s) 3.73 1.43 0.00"}}, "run_times": ["a search for a fragment's poses with the learned potential PET-MAD (80 atoms): 770 s on 16 vCPUs (Intel Xeon).", "a search for a step's saddles with the learned potential PET-MAD (80 atoms): 868 s on 16 vCPUs (AMD EPYC).", "rev-vdW-DF2 search for a saddle and its ends in our DFT code, with the learned potential PET-MAD choosing the steps, 2 runs (80 atoms): 823 to 1,050 s each on 16 vCPUs (AMD EPYC, Intel Xeon).", "rev-vdW-DF2 relaxation of a slab in our DFT code (64 atoms): 18 s on 16 vCPUs (AMD EPYC).", "rev-vdW-DF2 single point on a slab in our DFT code, with a search for lower electronic states, 3 runs (64 to 80 atoms): 29 to 603 s each on 16 vCPUs (AMD EPYC, Intel Xeon).", "r²SCAN+rVV10 single point on a slab in our DFT code, with a search for lower electronic states, 2 runs (64 to 80 atoms): 106 to 109 s each on 16 vCPUs (AMD EPYC).", "optB88-vdW single point on a slab in our DFT code, with a search for lower electronic states, 2 runs (64 to 80 atoms): 42 to 46 s each on 16 vCPUs (AMD EPYC).", "RPBE single point on a slab in our DFT code, with a search for lower electronic states, 2 runs (64 to 80 atoms): 29 to 41 s each on 16 vCPUs (AMD EPYC).", "searches for saddles and their ends with a learned potential, and not DFT (80 atoms): 9 s on one shared H100.", "rev-vdW-DF2 force constants of an adsorbate by finite differences in our DFT code, 3 runs (80 atoms): 378 to 906 s each on 16 vCPUs (AMD EPYC, Intel Xeon)."]}